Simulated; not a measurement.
{"material": "amorphous HfAl₂O₅", "defect": "interstitial Al", "method": "These results are calculated by density functional theory, in the hybrid HSE06 unless a key names another functional. The film is modelled by 6 periodic cells, with no surface, which were chosen from 8 for a low energy and a wide gap. First the learned potential PET-MAD-S 1.6 quenched them from the melt at about 70 K/ps, with springs to keep hot anions from pairing. r²SCAN then aged each by keeping whichever of over 100 local disturbances lowered it, and r²SCAN+rVV10 relaxed it to zero stress. Plain r²SCAN then relaxed its atoms once more. Each site is a random hollow of a cell. The film only relaxes about the defect, and isn't melted or annealed with it. The search can move the defect by a bond or more, and to another place at each charge. Our plane-wave PAW DFT code relaxed each charge at fixed volume and spin, first in r²SCAN (500 eV) from distorted starts and from the neighbouring charges' structures, and then in HSE06 (450 eV) from the best of those, at the k-point (¼, ¼, ¼), with Γ too for the band edges. Spin–orbit coupling and zero-point motion are left out. Charged cells have Kumagai and Oba's correction, and vertical levels that of Gake et al., both in our own code, with the film's dielectric constants from perturbation theory in r²SCAN, at Γ in one to three of its cells.", "known_error": "In our tests, mostly on vacancies, H and main-group guests in oxides and nitrides, a site's thermodynamic level in HSE06 moved by 0.05 eV in VASP at the same structures (root mean square), by 0.2 in a cell four times as large, and by 0.2 with 60% more starts, which moved a mean of six sites by 0.1. Most hardly moved, and a few by 1 eV or more. Those starts moved HSE06's vertical levels by 0.4 eV, and formation energies in both HSE06 and r²SCAN by 0.2, apart from two sites in Si₃N₄. Where we compared them, HSE06's gaps of such cells lay from about 1.5 eV under measured ones (SiO₂ and AlN) to about 1 over (Nb₂O₅), so whether a level near an edge is in a real film's gap isn't settled.", "check_against_measurements": "In HSE06, eleven vertical levels in amorphous oxides were 0.9 eV from measured absorption, photoemission and detrapping energies (root mean square), which misses our bar of 0.6, though an absorption also has the attraction that these leave out. The error in a change was 1.2 eV, against 2.1 for predicting none. HSE06's thermodynamic levels in two silicate glasses failed against redox potentials in melts: under 80% of pairs were in order, and changes were worse than predicting none. A melt compensates each charge and these cells don't, and the errors follow the defect's charge, by about 1 eV for each unit.", "warnings": [], "definitions": "A level is the Fermi level at which two relaxed charges are equal in energy, whatever barrier lies between them. A vertical level keeps the atoms of its first charge, and has no attraction between electron and hole. Each method's edges are its own highest filled and lowest empty levels of the same cell with nothing added. They can be tail states, and they and the film's own traps can lie on the miscoordinated atoms that a fast quench leaves. U is the level at which a charge gains an electron less that at which it loses one. It is given only at sites where every carrier is on or beside the defect, so its mean needn't be the difference of the mean levels. A carrier counts as spread if under about half of it lies in a sphere of 15 atoms' volume. So small a cell can't hold a shallow, hydrogen-like state. A state with no unpaired electron is spin-restricted. Each method has its own state of each charge, which is the lowest that it found, except that one with a spread carrier has to be 0.7 eV lower to count, and one with a carrier trapped elsewhere 0.5 eV. Charges that weren't tried can be lower, as the film itself can trap further carriers. A bond is any contact within 0.45 Å of the covalent radii's sum that no third atom bridges at over 80°. Formation energies have the Fermi level at the method's own valence edge, and exchange atoms with fcc Al. They leave out what the glass itself gained, where undoing the defect shows a gain.", "charges_tried": ["+3", "+2", "+1"], "sites": 6, "levels": [{"charges": "+3/+2", "above_valence_edge_in_hse06_ev": {"mean": 4.42, "standard_deviation": 0.43, "sites": 6}, "below_conduction_edge_in_hse06_ev": {"mean": 1.31, "standard_deviation": 0.42, "sites": 6}, "above_valence_edge_by_site_in_hse06_ev": [4.77, 3.98, 4.88, 3.82, 4.5, 4.56], "above_valence_edge_where_all_carriers_are_on_or_beside_the_defect_in_hse06_ev": {"mean": 4.36, "standard_deviation": 0.54, "sites": 4}, "above_valence_edge_in_r2scan_ev": {"mean": 3.55, "standard_deviation": 0.46, "sites": 6}, "notes_on_hse06": ["At 2 of the 6 sites a carrier lies mainly on the film's atoms beyond the defect's first neighbours at charge +2, in a trap that the film has anyway or that the defect made, or the defect has moved."]}, {"charges": "+2/+1", "above_valence_edge_in_hse06_ev": {"mean": 4.06, "standard_deviation": 0.44, "sites": 6}, "below_conduction_edge_in_hse06_ev": {"mean": 1.67, "standard_deviation": 0.49, "sites": 6}, "above_valence_edge_by_site_in_hse06_ev": [4.45, 3.44, 3.69, 4.36, 4.49, 3.93], "above_valence_edge_where_all_carriers_are_on_or_beside_the_defect_in_hse06_ev": {"mean": 3.99, "standard_deviation": 0.5, "sites": 4}, "above_valence_edge_in_r2scan_ev": {"mean": 3.3, "standard_deviation": 0.44, "sites": 6}, "notes_on_hse06": ["At 2 of the 6 sites a carrier lies mainly on the film's atoms beyond the defect's first neighbours at charge +2, in a trap that the film has anyway or that the defect made, or the defect has moved."]}, {"charges": "+3/+1", "above_valence_edge_in_hse06_ev": {"mean": 4.24, "standard_deviation": 0.32, "sites": 6}, "below_conduction_edge_in_hse06_ev": {"mean": 1.49, "standard_deviation": 0.35, "sites": 6}, "above_valence_edge_by_site_in_hse06_ev": [4.61, 3.71, 4.28, 4.09, 4.49, 4.24], "above_valence_edge_in_r2scan_ev": {"mean": 3.43, "standard_deviation": 0.33, "sites": 6}}], "vertical_levels": [{"from_charge": "+2", "to_charge": "+3", "above_valence_edge_in_hse06_ev": {"mean": 2.01, "standard_deviation": 0.31, "sites": 4}, "below_conduction_edge_in_hse06_ev": {"mean": 3.77, "standard_deviation": 0.32, "sites": 4}, "above_valence_edge_by_site_in_hse06_ev": [2.32, 1.98, 1.6, 2.14, null, null], "notes_on_hse06": ["At 2 of the 6 sites there is no value, as a carrier lay away from the defect, the orbital nearest the gap wasn't the defect's, the changed state wasn't found on it, or a calculation failed. The mean leaves such sites out."]}, {"from_charge": "+2", "to_charge": "+1", "above_valence_edge_in_hse06_ev": {"mean": 5.32, "standard_deviation": 0.31, "sites": 2}, "below_conduction_edge_in_hse06_ev": {"mean": 0.49, "standard_deviation": 0.2, "sites": 2}, "above_valence_edge_by_site_in_hse06_ev": [null, 5.54, 5.1, null, null, null], "notes_on_hse06": ["At 4 of the 6 sites there is no value, as a carrier lay away from the defect, the orbital nearest the gap wasn't the defect's, the changed state wasn't found on it, or a calculation failed. The mean leaves such sites out."]}, {"from_charge": "+1", "to_charge": "+2", "above_valence_edge_in_hse06_ev": {"mean": 2.1, "standard_deviation": 0.69, "sites": 6}, "below_conduction_edge_in_hse06_ev": {"mean": 3.63, "standard_deviation": 0.71, "sites": 6}, "above_valence_edge_by_site_in_hse06_ev": [2.93, 1.18, 2.15, 2.86, 1.91, 1.6]}], "u_by_charge_in_hse06_ev": {"+2": {"mean": -0.38, "standard_deviation": 0.71, "sites": 4}}, "states_in_hse06": [{"charge": "+3", "sites_where_it_is_the_lowest_of_the_charges_tried_somewhere_in_the_gap": 6, "sites_by_unpaired_electrons": {"0": 6}, "formation_energy_in_r2scan_ev": {"mean": -8.46, "standard_deviation": 0.91, "sites": 6}}, {"charge": "+2", "sites_by_where_its_carriers_lie": {"on or beside the defect": 4, "some trapped elsewhere in the film": 2}, "sites_where_it_is_the_lowest_of_the_charges_tried_somewhere_in_the_gap": 1, "sites_by_unpaired_electrons": {"1": 6}, "sites_by_element_with_most_spin": {"Hf": 3, "Al": 3}, "formation_energy_in_r2scan_ev": {"mean": -4.91, "standard_deviation": 1.08, "sites": 6}}, {"charge": "+1", "sites_by_where_its_carriers_lie": {"on or beside the defect": 6}, "sites_where_it_is_the_lowest_of_the_charges_tried_somewhere_in_the_gap": 6, "sites_by_unpaired_electrons": {"0": 6}, "formation_energy_in_r2scan_ev": {"mean": -1.61, "standard_deviation": 1.11, "sites": 6}}], "film": {"cells": 6, "atoms_in_a_cell": {"Al": 28, "Hf": 14, "O": 70}, "atoms_of_all_its_cells_by_number_of_bonds_in_r2scan": {"Al": {"4": 67, "5": 84, "6": 17}, "Hf": {"5": 4, "6": 35, "7": 39, "8": 6}, "O": {"2": 12, "3": 315, "4": 93}}, "density_in_r2scan_rvv10_g_per_cm3": 5.79, "static_dielectric_constant_in_r2scan": 13.41, "electronic_dielectric_constant_in_r2scan": 3.41, "gap_in_hse06_ev": 5.73, "gap_in_r2scan_ev": 4.59, "cells_found_to_trap_one_hole_stably_with_nothing_added_in_hse06": "6 of 6", "level_of_that_hole_above_valence_edge_in_hse06_ev": {"mean": 0.83, "standard_deviation": 0.22, "sites": 6}, "cells_found_to_trap_one_electron_stably_with_nothing_added_in_hse06": "6 of 6", "level_of_that_electron_above_valence_edge_in_hse06_ev": {"mean": 5.22, "standard_deviation": 0.3, "sites": 6}}, "run_times": ["a batch of r²SCAN relaxations in our DFT code, 108 runs (112 to 113 atoms): 14 to 769 s each on 16 vCPUs (AMD EPYC, Intel Xeon).", "a batch of r²SCAN single points in our DFT code, 6 runs (112 atoms): 10 to 14 s each on 16 vCPUs (AMD EPYC).", "a batch of HSE06 relaxations in our DFT code, 31 runs (112 to 113 atoms): 77 to 922 s each on 16 vCPUs (AMD EPYC, Intel Xeon).", "a batch of HSE06 single points in our DFT code, 12 runs (112 to 113 atoms): 27 to 431 s each on 16 vCPUs (AMD EPYC)."]}